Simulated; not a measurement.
{"material": "amorphous In₆₄Hf₁₉Si₁₇ oxide", "nominal_atomic_percent": {"Hf": 7.09, "In": 23.88, "O": 62.69, "Si": 6.34}, "how_its_cells_were_made": "The learned potential PET-MAD-S 1.6 cooled 6 melts of about 100 atoms (starting temperature 3100 to 3600 K) at 68 to 80 K/ps, with its pressure corrected to DFT's, to 45% of their starting temperature, and then to 300 K in a few ps. VASP, in r²SCAN+rVV10 without spin, then relaxed each glass's atoms and volume at 0 K. Springs kept the hot anions from pairing. So fast a quench leaves more disorder than a real glass has, and the composition may really crystallise or unmix.", "cell": "Number 4 of 6. One cell's values scatter about the glass's.", "atoms_in_the_cell": {"Hf": 7, "In": 24, "O": 62, "Si": 6}, "structure": {"method": "A learned potential's quench, last relaxed in r²SCAN+rVV10 by our DFT code.", "cubic_cell_side_angstrom": 10.914, "positions_angstrom": {"Hf": [[1.97, 6.96, 4.8], [6.95, 2.25, 5.85], [7.12, 10.27, 3.61], [7.75, 5.18, 3.41], [5.17, 10.09, 1.03], [10.87, 6.19, 2.17], [4.26, 6.24, 7.67]], "In": [[7.58, 7.8, 0.86], [1.7, 5.95, 10.22], [5.16, 10.03, 6.72], [6.78, 4.76, 8.48], [2.22, 8.93, 1.96], [5.76, 1.56, 9.08], [0.25, 9.15, 9.45], [8.78, 1.99, 2.84], [0.55, 2.25, 5.73], [4.84, 4.36, 5.19], [10.87, 2.95, 10.86], [8.82, 0.23, 0.22], [5.62, 2.48, 1.44], [10.13, 9.25, 2.96], [7.93, 4.28, 0.46], [9.39, 6.67, 8.7], [2.87, 4.44, 2.22], [3.5, 9.26, 9.08], [7.51, 7.44, 5.94], [2.87, 1.39, 0.0], [3.93, 0.68, 4.21], [9.36, 10.19, 6.35], [5.16, 7.0, 2.81], [7.38, 9.41, 8.91]], "O": [[2.75, 4.83, 8.64], [4.96, 7.94, 0.54], [7.24, 9.32, 6.81], [1.73, 9.96, 8.16], [0.41, 7.12, 9.08], [7.22, 3.36, 2.44], [8.62, 4.93, 9.54], [3.77, 10.4, 2.45], [6.37, 8.81, 2.41], [3.32, 7.22, 9.54], [7.92, 0.73, 9.19], [3.61, 2.69, 1.53], [10.61, 10.22, 0.1], [2.14, 1.74, 3.96], [9.29, 4.84, 1.94], [5.15, 2.31, 4.75], [3.55, 6.0, 5.77], [1.63, 8.64, 5.83], [0.95, 10.47, 2.88], [9.06, 2.26, 0.76], [7.12, 4.14, 5.05], [5.06, 4.25, 7.27], [5.37, 10.17, 8.94], [8.74, 9.19, 4.62], [10.63, 1.84, 3.68], [4.66, 4.95, 3.21], [0.65, 5.98, 5.94], [9.52, 9.12, 8.14], [7.17, 9.82, 0.12], [7.82, 1.11, 4.49], [9.39, 7.65, 1.82], [5.5, 10.21, 4.71], [9.05, 6.17, 6.7], [5.0, 0.94, 0.06], [8.82, 10.78, 2.33], [7.87, 7.58, 9.74], [1.2, 7.41, 0.89], [1.67, 2.73, 9.78], [6.22, 0.57, 2.25], [8.96, 1.25, 6.78], [3.54, 5.68, 0.66], [2.02, 2.83, 7.0], [0.71, 4.76, 0.69], [3.0, 10.06, 0.03], [10.06, 3.75, 5.85], [6.3, 6.51, 7.31], [5.4, 5.88, 9.64], [4.17, 8.27, 7.32], [6.74, 6.76, 4.2], [0.59, 7.78, 3.43], [10.04, 2.32, 9.03], [1.11, 1.71, 1.35], [6.39, 3.22, 10.44], [3.17, 10.82, 6.1], [7.59, 2.95, 7.81], [3.8, 2.18, 8.94], [0.46, 0.09, 6.07], [5.93, 1.06, 7.06], [9.53, 5.81, 4.21], [1.46, 5.35, 3.35], [6.83, 5.97, 1.61], [3.3, 7.68, 3.3]], "Si": [[4.43, 6.63, 10.65], [1.77, 10.09, 6.49], [8.75, 1.87, 8.27], [10.12, 5.35, 5.68], [1.02, 1.19, 2.89], [2.6, 3.18, 8.45]]}}, "density": {"method": "The volume that VASP's r²SCAN+rVV10 gave after the learned potential's quench.", "known_error": "It was 4% from the measured density (root mean square) in 45 oxide glasses and dense films.", "g_per_cm3": 6.6}, "thermal_conductivity": {"method": "Calculated by the harmonic theory of Allen and Feldman, in r²SCAN+rVV10 without spin, by our plane-wave PAW DFT code. That relaxed the cell's atoms again at its volume, to 0.003 eV/Å, and found its force constants by perturbation theory, at 500 eV and Γ. They were interpolated to 4×4×4 wavevectors, with the long-ranged forces of the Born charges. A mode's diffusivity sums its couplings to the others by the heat flux, and we gave that sum's delta function a Gaussian's standard deviation of 1.1 meV, which is four spacings of the lower half of the modes. The modes have Bose–Einstein statistics, and the structure is frozen at every temperature. Anharmonicity, the long free paths of sound waves, any electrons' heat and a film's interfaces are left out.", "known_error": "It usually reads low, and it failed its check on films. For about 55 bulk oxide glasses at room temperature, it gave a median 0.8 of the measured value, and 0.65 to 1.1 for eight in ten. About a quarter of those were measured as diffusivities, which we multiplied by our own heat capacities. For 19 oxide and nitride films the median was 0.8 too, but that range was 0.5 to 1.6, and it predicted the changes between one laboratory's films no better than assuming none. In–Zn and In–Ga–Zn oxides read 0.45 to 0.75, and no oxide of Hf or Zr could be checked. Other temperatures are nearly unchecked, and the cold values can be much lower still, as Si₃N₄'s was at 100 K.", "at_300_k_w_per_m_k": 0.679, "along_x_y_and_z_at_300_k_w_per_m_k": [0.686, 0.648, 0.704], "by_temperature_w_per_m_k": {"100 K": 0.391, "150 K": 0.507, "200 K": 0.586, "250 K": 0.641, "300 K": 0.679, "400 K": 0.727, "500 K": 0.753, "600 K": 0.769}}, "dielectric_response": {"method": "Perturbation theory in r²SCAN+rVV10 by our DFT code, on a shifted 2×2×2 mesh, with the ions' part from the harmonic modes at Γ. One soft mode can dominate that part in a cell.", "known_error": "These weren't themselves checked against measurements. In 356 oxide cells both constants were a median 2% above those of a method in VASP, whose static constant erred by about 25% against measured oxides. That one was 1.6 to 1.8 times too high for five of nine films with much La or Zr, and only 0.4 to 0.6 of the four highest measured constants, those of Nb₂O₅, SrTa₂O₆, LaLuO₃ and a bismuth borate.", "electronic_dielectric_constant": 3.95, "static_dielectric_constant": 17.7, "mean_born_charges_e": {"Hf": 4.85, "In": 3.26, "O": -2.14, "Si": 3.41}}, "run_times": ["r²SCAN+rVV10 relaxation, perturbation theory with a field and Allen–Feldman sums in our DFT code (99 atoms): 656 s on 16 vCPUs (AMD EPYC)."]}